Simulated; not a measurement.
{"formula": "InOF", "space_group": "Pmmn", "property": "Bader charges", "method": {"name": "r²SCAN+rVV10, with Bader's analysis of the density", "program": "our DFT code", "known_error": "In our tests on over 100 crystals, our DFT code's and VASP's mean charges of an element differed by 0.01 e in the median, and by about 0.3 e at most, in perchlorates, where our DFT code's match a calculation with all the electrons."}, "notes": ["A Bader charge is not an oxidation state: in a salt it's usually smaller, and in an alloy it also counts how the atoms share the space.", "Our own script averages the atoms' charges, and gives any maximum of the density on a bond between two like atoms of a non-metal or metalloid to those atoms.", "The remaining notes are on the crystal's structure and ground state.", "The gap of an oxide of Zn, Cd, In or tetravalent Sn in r²SCAN+rVV10 is often half the real one."], "caution": "The crystal's structure or ground state is in some doubt; see the notes after the results.", "values": {"mean_charges_e": {"In": 2.05, "O": -1.29, "F": -0.77}, "mean_basin_volumes_Å3": {"In": 11.6, "O": 13.0, "F": 13.6}}, "structure": {"origin_choice": 2, "cell": {"a": 3.394, "b": 4.038, "c": 5.577}, "sites": [["In", "2a", 0.25, 0.25, 0.1849], ["O", "2b", 0.25, 0.75, 0.0751], ["F", "2b", 0.25, 0.75, 0.5799]], "relaxed_in": "r²SCAN+rVV10", "starting_structure": "a calculated one from the Open Quantum Materials Database"}, "ground_state": {"method": "r²SCAN+rVV10", "program": "our DFT code", "energy_above_hull_meV_per_atom": 70, "magnetic_order": "none"}, "notes_on_the_results": {"notes": ["The remaining notes are on the crystal's structure and ground state.", "The crystal lies 70 meV per atom above another structure of this formula, one from the Materials Project in space group Fddd."]}, "run_times": {"this_property": ["Our DFT code, r²SCAN+rVV10 single point with Bader charges (6 atoms, 480 k-points): 10 s on 4 vCPUs (Intel Xeon)."]}}